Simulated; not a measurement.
{"formula": "Sr2Pd2Sb3", "space_group": "Cmcm", "property": "electric field gradients and quadrupole couplings", "method": {"name": "r²SCAN+rVV10", "program": "our DFT code", "known_error": "In our tests on 74 crystals, 83 quadrupole couplings of various elements lay typically 10% from the measured ones, and within 25% four times in five, though small ones can be far off."}, "notes": ["The gradients are for atoms at rest. Vzz is the tensor's principal value of largest size. A coupling is the size of eQVzz/h, for the isotope's tabulated quadrupole moment Q (Stone, IAEA, INDC(NDS)-0833, 2021). A site's number counts its element's sites in the structure's order.", "Spin–orbit coupling is left out, which can move the gradients at and beside Sb. In our tests it moved some heavy elements' by next to nothing, and Bi's in Bi₂Se₃ by over half.", "The gradient at Pd is what is left of large parts that cancel. In our repeats of gradients over 0.3 × 10²¹ V/m² that passed our other checks, our DFT code's and VASP's sizes differed by over a quarter at 3 of 36 sites of Pd and 12 of 55 of Pt."], "caution": "Some of these results are doubtful; see the notes after them.", "structure": {"cell": {"a": 4.754, "b": 20.698, "c": 7.269}, "sites": [["Sr", "4c", 0, 0.0436, 0.25], ["Sr", "4c", 0, 0.8393, 0.25], ["Pd", "8f", 0, 0.2969, 0.5519], ["Sb", "4c", 0, 0.2204, 0.25], ["Sb", "8f", 0, 0.4242, 0.0461]], "relaxed_in": "r²SCAN+rVV10", "starting_structure": "a calculated one from the Alexandria database"}, "values": {"sites": {"Sr1": {"Vzz_1e21_V_per_m2": 4.34, "asymmetry": 0.23, "isotope": "87Sr", "quadrupole_coupling_size_MHz": 32.0, "highest_NQR_line_MHz": 5.31}, "Sr2": {"Vzz_1e21_V_per_m2": 1.79, "asymmetry": 0.88, "isotope": "87Sr", "quadrupole_coupling_size_MHz": 13.2, "highest_NQR_line_MHz": 2.06}, "Pd": {"Vzz_1e21_V_per_m2": 1.12, "asymmetry": 0.3, "isotope": "105Pd", "quadrupole_coupling_size_MHz": 17.8, "highest_NQR_line_MHz": 5.26}, "Sb1": {"Vzz_1e21_V_per_m2": -1.52, "asymmetry": 0.53, "Vzz_axis": "along b", "isotope": "121Sb", "quadrupole_coupling_size_MHz": 20.0, "highest_NQR_line_MHz": 5.71}, "Sb2": {"Vzz_1e21_V_per_m2": -37.6, "asymmetry": 0.36, "Vzz_axis": "along a", "isotope": "121Sb", "quadrupole_coupling_size_MHz": 493, "highest_NQR_line_MHz": 145}}}, "ground_state": {"method": "r²SCAN+rVV10", "program": "our DFT code", "energy_above_hull_meV_per_atom": 73, "magnetic_order": "none"}, "notes_on_the_results": {"notes": ["By Löwdin's projections, Sb1's p orbital along the axis of Vzz holds 1.18 electrons, and the two across it 1.16 each on average; Sb2's p orbital along the axis of Vzz holds 1.41 electrons, and the two across it 1.04 each on average. These counts move charge from anions to cations, so they compare only between sites with like neighbours, and to about 0.03 electron. In our tests such counts followed large changes of a gradient, but not always those of about 10%.", "At Sr1, Sr2 and Pd, a coarser mesh of k-points may change the gradient by up to a quarter, or by 0.04 × 10²¹ V/m² where it is small.", "Where the asymmetry is near 1, Vzz's sign and axis say little."]}, "run_times": {"this_property": ["Our DFT code, r²SCAN+rVV10 single point with electric field gradients, 2 runs (14 atoms): 24 s (288 k-points) and 30 s (560 k-points) on 16 vCPUs (Intel Xeon).", "Our DFT code, r²SCAN+rVV10 single point (14 atoms, 288 k-points): 23 s on 16 vCPUs (Intel Xeon).", "Together these used 21 vCPU-minutes."]}}